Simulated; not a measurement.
{"formula": "NaBeB3O6", "space_group": "Pna2_1", "property": "band gap", "method": {"name": "HSE06, without phonons or spin–orbit coupling, but for the values that name the coupling", "program": "dft"}, "notes": ["Coordinates of k are in the reciprocal axes of the conventional cell."], "structure": {"cell": {"a": 9.2, "b": 11.881, "c": 4.335}, "sites": [["Na", "4a", 0.1744, 0.1121, 0], ["Be", "4a", 0.0911, 0.5436, 0.0622], ["B", "4a", 0.0683, 0.7574, 0.1091], ["B", "4a", 0.083, 0.3356, 0.2274], ["B", "4a", 0.2222, 0.8976, 0.3869], ["O", "4a", 0.029, 0.2392, 0.3617], ["O", "4a", 0.0382, 0.4409, 0.2978], ["O", "4a", 0.1039, 0.8651, 0.2105], ["O", "4a", 0.1134, 0.6612, 0.2321], ["O", "4a", 0.1948, 0.3131, 0.0238], ["O", "4a", 0.2442, 0.506, 0.9164]], "relaxed_in": "r²SCAN", "starting_structure": "a measured one from the Crystallography Open Database"}, "values": {"band_gap_eV": 7.18, "gap_type": "indirect, but nearly direct", "valence_top_at": "zone-boundary point k = (0, 0.5, 0.5)", "conduction_bottom_at": "Γ", "least_direct_gap_eV": 7.2, "least_direct_gap_at": "Γ", "band_gap_with_spin_orbit_eV": 7.18}, "ground_state": {"method": "r²SCAN", "program": "dft", "energy_above_hull_meV_per_atom": 9, "band_gap_eV": 6.06, "magnetic_order": "none"}, "notes_on_the_results": {"notes": ["Spin–orbit coupling doesn't change the gap in r²SCAN on this structure, and so is taken not to change HSE06's."], "on_the_method": {"known_error": "In our tests on 19 crystals other than halides to which it gave over 6 eV, HSE06 missed the measured gap, mostly an edge of absorption, by 0.65 eV on average, and was usually too narrow."}}, "run_times": {"this_property": ["HSE06 single point with band energies (44 atoms, 12 k-points, bands at 5 k-points): 68 s on 16 vCPUs (AMD EPYC).", "r²SCAN+SOC single point with band energies (44 atoms, 24 k-points, with a search for the band edges over many further k-points): 2.9 min on 16 vCPUs (AMD EPYC).", "Together these used 65 vCPU-minutes.", "Of these, the runs added for a study of the band edges with spin–orbit coupling (methods run: r²SCAN+SOC) used 47 vCPU-minutes.", "A calculation may also rest on runs that weren't added for it."]}}